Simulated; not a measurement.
{"formula": "Ni5Pt2", "space_group": "C2/c", "property": "magnetocrystalline anisotropy and orbital moments", "method": {"name": "r²SCAN with spin–orbit coupling, in the projected form, by second variation, summed by tetrahedra, without the spins' canting", "program": "dft", "known_error": "On 20 ferromagnetic metals in our tests, given their measured structures and orders, it had the measured easy direction for 16 and the anisotropy constant within a factor of two for 10, but another order can reverse its sign. r²SCAN has no unique form for spins that can tilt. On 60 random magnets with small cells, in the DFT code but with smearing, older PAW data and coarser k-meshes, the spin–orbit part in its multicollinear form, which we trust less, differed from the projected form's by a median of 21%, and had the other sign for 6."}, "notes": ["The anisotropy field is 2K/M, the magnetic hardness is √(K/μ₀M²), and the bound on the energy product is for a coercivity as large as that field.", "With so heavy an element, second variation can be a third off a self-consistent result.", "The anisotropy is for 0 K, and includes the dipolar energy. We haven't tested the orbital moments against measurements.", "An element's sites are numbered as they come in the structure.", "The remaining notes are on the crystal's structure and ground state.", "r²SCAN can give a metal moments that are too large, or that the real one lacks, and can choose the wrong order."], "values": {"anisotropy_constant_MJ_per_m3": 1.96, "anisotropy_energy_meV_per_magnetic_atom": 0.21, "easy_axis": "b", "hard_axis": "[101]", "direction_is_clear_of_the_k_point_error": true, "anisotropy_field_T": 7.6, "magnetic_hardness_parameter": 2.43, "bound_on_the_energy_product_kJ_per_m3": 83, "spin_magnetisation_T": 0.65, "orbital_moments_μB": {"spins along b": {"Ni1": 0.047, "Ni2": 0.047, "Ni3": 0.029, "Pt": 0.096}, "spins along [−0.32 0 1]": {"Ni1": 0.021, "Ni2": 0.035, "Ni3": 0.044, "Pt": 0.103}}}, "structure": {"cell": {"a": 11.55, "b": 4.4, "c": 6.69, "beta": 92.36}, "sites": [["Ni", "4e", 0, 0.1723, 0.25], ["Ni", "8f", 0.1496, 0.169, 0.9605], ["Ni", "8f", 0.2156, 0.3291, 0.315], ["Pt", "8f", 0.0779, 0.3231, 0.6042]], "relaxed_in": "r²SCAN", "starting_structure": "a calculated one from the Alexandria database"}, "ground_state": {"method": "r²SCAN", "program": "dft", "energy_above_hull_meV_per_atom": 54, "magnetic_order": "ferromagnetic"}, "notes_on_the_results": {"notes": ["Spin–orbit coupling is added to the collinear state by second variation. In r²SCAN the spin moments within atomic spheres are Ni1 0.84, Ni2 0.90, Ni3 0.89, Pt 0.34 μB. The magnetic atoms are taken to be those of Ni1, Ni2 and Ni3.", "The easiest direction is b. Spins along [−0.32 0 1] cost 0.208 meV per magnetic atom more, and along [101], the hardest, 0.868. The barrier between the first two is K = 1.96 MJ/m³, to within about 0.13 from the k-points and how they are summed.", "In meV per magnetic atom, the energy along [−0.32 0 1] less that along b is made of +0.179 from spin–orbit coupling in second variation with smearing, +0.029 from removing the smearing and +0.000 from the dipolar fields between the atoms (without a sample's shape). Half the change in each element's spin–orbit energy is Ni +0.024, Pt +0.127. That splits what two elements cause together equally between them, and would add up to the first part if second order were exact.", "Orbital moments are means over a site's atoms, projected on orthogonalised (Löwdin) atomic orbitals, in second variation, and positive where parallel to the atom's spin.", "The dipolar part is summed over the spin density of the run without spin–orbit coupling. It leaves out each atom's field on itself, taking an atom to be all the points that lie nearest to it.", "In its projected form, r²SCAN sees the spin density only along the direction that is being tested, so a tilt of the spins away from that direction has no exchange field. Symmetry lets the spins cant when they lie along some of these directions. The projected form leaves out the energy of that canting, which can exceed the whole anisotropy, and reverse its sign.", "The finest k-mesh has 6,480 points. The directions' energies are summed on it by tetrahedra, which have no smearing but converge more slowly with the k-mesh. The density, the spin and orbital moments and the elements' shares have a Gaussian smearing of 0.1 eV. The PAW data and the cutoff, of 627 eV, are the defaults of the DFT code.", "The remaining notes are on the crystal's structure and ground state.", "Another structure of this formula, one from Alexandria in space group C2/m, lies 37 meV per atom below the crystal."]}, "run_times": {"this_property": ["r²SCAN single point (14 atoms, 240 k-points, spin-polarised): 61 s on 8 vCPUs (Intel Xeon).", "NumPy and SciPy, dipolar sum over the spin density: 7 s on 8 vCPUs (Intel Xeon).", "r²SCAN single point with force-theorem magnetic anisotropy, continued from the converged state, 2 runs (14 atoms, 240 k-points, spin-polarised): 10 min (1,920-point k-mesh for the non-self-consistent bands) and 26 min (6,480-point k-mesh for the non-self-consistent bands) on 8 vCPUs (Intel Xeon).", "Together these used 5.1 vCPU-hours."]}}